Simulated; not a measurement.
{"formula": "Y2(CN2)3", "space_group": "C2/m", "property": "point defect", "of": {"defect": "Hf on Y's site"}, "method": {"name": "DD-RSH-CAM supercell at one k-point, with the atoms held where r²SCAN left them after a search in PBEsol, and corrected for its size", "program": "VASP 6.6.1, with our DFT code for the band gap and the permittivities, and pydefect 0.10.1 for the correction", "known_error": "Seventeen donors' levels were 0.19 eV from measured ones on average, but the six deeper than 0.1 eV were 0.4 off and the worst 1.7."}, "notes": ["Charges from +1 to −1 were calculated, in a supercell of 66 atoms whose images lie 10.1 Å apart. There, at one mean-value k-point, away from Γ, VASP relaxed nine defect structures with PBEsol, and then, with r²SCAN, the best at each charge that the defect held. A relaxation stops, often at its first step in the second functional, once it is predicted to gain under 4 meV more in the first or 8 meV in the second, and that gain is counted. One that runs out of steps may have up to 50 meV left. The size correction (after Kumagai and Oba) uses a static permittivity of 7.9 to 15.9 by axis.", "Only the nearest neighbours are listed, so longer bonds may be left out.", "The remaining notes are on the crystal's structure and ground state.", "The gap in r²SCAN is typically 20 to 30% too narrow, by our tests."], "caution": "Some of these results are doubtful; see the notes after them.", "values": {"host_band_gap_eV": 4.54, "stable_charges": [1, -1], "transition_levels": [{"charges": "+1/-1", "above_valence_band_eV": 4.15, "below_conduction_band_eV": 0.39}]}, "structure": {"cell": {"a": 14.299, "b": 3.779, "c": 5.22, "beta": 95.95}, "sites": [["Y", "4i", 0.1342, 0, 0.5704], ["C", "2a", 0, 0, 0], ["C", "4i", 0.3284, 0, 0.9057], ["N", "4i", 0.0118, 0, 0.2354], ["N", "4i", 0.31, 0, 0.6682], ["N", "4i", 0.3434, 0, 0.1377]], "relaxed_in": "r²SCAN", "starting_structure": "a calculated one from the Materials Cloud three-dimensional crystals database, as copied in the data set Massive Atomic Diversity"}, "ground_state": {"method": "r²SCAN", "program": "our DFT code", "energy_above_hull_meV_per_atom": 0, "magnetic_order": "none"}, "notes_on_the_results": {"notes": ["VASP then ran DD-RSH-CAM on two of the defect's structures and on the perfect cell, with the atoms held. Those are the states that were stable in r²SCAN or might become so, and the hybrid hasn't tested any other charge. The valence-band top is the perfect cell's highest level, moved by r²SCAN's step from its k-point to the true top, and the gap of 4.5 eV is DD-RSH-CAM's by our DFT code. DD-RSH-CAM's share of exact exchange falls from 100% at short range to 24% at long range, which is the inverse of the crystal's electronic permittivity, and is half way between at 0.3 Å.", "As the Fermi level rises through the gap, the defect's charge goes from +1 to −1. (+1/−1) lies 4.15 eV above the valence-band top and 0.39 eV below the conduction-band bottom. It takes more than one electron at once (negative U), and there the charge 0 lies 0.28 eV higher by a hydrogen-like estimate.", "Counting from the valence-band top, the study from r²SCAN's energies, in HSE06's gap of 3.6 eV, has (+1/−1) at 3.42 eV. That puts (+1/−1) 0.15 eV below HSE06's conduction-band bottom.", "At a charge of +1, it has 7 N at 2.19 to 2.37 Å, where Y had 7 N at 2.34 to 2.51 Å. At a charge of −1, it has 6 N at 2.11 to 2.44 Å and 1 C at 2.31 Å, where Y had 7 N at 2.34 to 2.51 Å (of which 1 N is now 2.92 Å away), and lies 0.5 Å off the site.", "At a charge of −1, DD-RSH-CAM leaves a force of 0.9 eV/Å, net of any in the perfect cell, on an atom, so that state might gain up to some tenths of an eV by relaxing.", "Where Hf has a partly filled d or f shell, its levels are less sure, since its structures and spins are r²SCAN's, and a hybrid too can misplace such a shell. At a charge of −1 the extra electrons spread widely from each of the search's usual starting structures that settled in PBEsol, whose conduction band lies too low. So four distorted starting structures were relaxed again at a k-point where that band lies 0.66 eV higher. The lowest structure that kept those electrons localised was relaxed in r²SCAN at the usual k-point, and kept them there too."]}, "run_times": {"this_property": ["Our DFT code, r²SCAN DFPT permittivity and Born charges with their ground state (11 atoms, 135 k-points, further k-points of its own for the field's response): 9 s on 16 vCPUs (Intel Xeon).", "Our DFT code, RPA@r²SCAN dielectric matrix at one q-point with its ground state (11 atoms, 6 k-points, 1,259 empty bands, 150 eV screening cutoff): 17 s on 16 vCPUs (AMD EPYC).", "Our DFT code, DD-RSH-CAM single point (11 atoms, 72 k-points): 26 s on 16 vCPUs (AMD EPYC).", "Our DFT code, DD-RSH-CAM's screened stand-in single point with band energies (11 atoms, 72 k-points, bands at 3 k-points): 58 s on 16 vCPUs (AMD EPYC).", "Our DFT code, r²SCAN single point (11 atoms, 72 k-points): 6 s on 4 vCPUs (Intel Xeon).", "Our DFT code, HSE06 single point with band energies (11 atoms, 72 k-points, bands at 3 k-points): 37 s on 16 vCPUs (AMD EPYC).", "Our DFT code, r²SCAN single point with band energies (11 atoms, 162 k-points, bands at 4 k-points): 8 s on 4 vCPUs (AMD EPYC).", "Our DFT code, r²SCAN DFPT Γ-point phonons, permittivity and Born charges with their ground state (11 atoms, 135 k-points, further k-points of its own for the field's response): 19 s on 16 vCPUs (AMD EPYC).", "pydefect, finite-size charge corrections, 16 runs: 2 to 4 s each on 4 vCPUs, summing to 35 s.", "Its runs, timed or not, include those on the perfect crystal, and the semilocal search for the defect's structures."]}}